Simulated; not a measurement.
{"formula": "HfTi3Rh2", "space_group": "P4mm", "property": "electric field gradients and quadrupole couplings", "method": {"name": "r²SCAN", "program": "dft", "known_error": "In our tests on 74 crystals, 83 quadrupole couplings of various elements lay typically 10% from the measured ones, and within 25% four times in five, though small ones can be far off."}, "notes": ["The gradients are for atoms at rest. Vzz is the tensor's principal value of largest size. A coupling is the size of eQVzz/h, for the isotope's tabulated quadrupole moment Q (Stone, IAEA, INDC(NDS)-0833, 2021). A site's number counts its element's sites in the structure's order.", "Spin–orbit coupling is left out, which can move the gradients at and beside Hf. In our tests it moved some heavy elements' by next to nothing, and Bi's in Bi₂Se₃ by over half."], "caution": "Some of these results are doubtful; see the notes after them.", "values": {"sites": {"Hf": {"Vzz_1e21_V_per_m2": 4.76, "asymmetry": 0.0, "isotope": "177Hf", "quadrupole_coupling_size_MHz": 388, "highest_NQR_line_MHz": 83.2}, "Ti1": {"Vzz_1e21_V_per_m2": 0.86, "asymmetry": 0.0, "Vzz_axis": "along c", "isotope": "49Ti", "quadrupole_coupling_size_MHz": 5.16, "highest_NQR_line_MHz": 1.11}, "Ti2": {"Vzz_1e21_V_per_m2": 1.1, "asymmetry": 0.0, "Vzz_axis": "along c", "isotope": "49Ti", "quadrupole_coupling_size_MHz": 6.55, "highest_NQR_line_MHz": 1.4}, "Ti3": {"Vzz_1e21_V_per_m2": 1.23, "asymmetry": 0.0, "Vzz_axis": "along c", "isotope": "49Ti", "quadrupole_coupling_size_MHz": 7.34, "highest_NQR_line_MHz": 1.57}, "Rh1": {"Vzz_1e21_V_per_m2": -2.55, "asymmetry": 0.0}, "Rh2": {"Vzz_1e21_V_per_m2": 0.56, "asymmetry": 0.0}}}, "structure": {"cell": {"a": 3.095, "c": 10.058}, "sites": [["Hf", "1a", 0, 0, 0], ["Ti", "1a", 0, 0, 0.3276], ["Ti", "1b", 0.5, 0.5, 0.4981], ["Ti", "1b", 0.5, 0.5, 0.8099], ["Rh", "1a", 0, 0, 0.6526], ["Rh", "1b", 0.5, 0.5, 0.1748]], "relaxed_in": "r²SCAN", "starting_structure": "a calculated one from the Open Quantum Materials Database"}, "ground_state": {"method": "r²SCAN", "program": "dft", "energy_above_hull_meV_per_atom": 21, "magnetic_order": "none"}, "notes_on_the_results": {"notes": ["At Hf, Rh1 and Rh2, a coarser mesh of k-points may change the gradient by up to a quarter, or by 0.04 × 10²¹ V/m² where it is small."]}, "run_times": {"this_property": ["r²SCAN single point with electric field gradients (6 atoms, 4,056 k-points): 18 s on 16 vCPUs (AMD EPYC).", "r²SCAN single point with electric field gradients (6 atoms, 1,936 k-points): 51 s on 4 vCPUs (AMD EPYC).", "Together these used 8.2 vCPU-minutes."]}}